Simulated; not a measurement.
{"formula": "Ag2Ni2O5", "space_group": "Fmmm", "property": "orbital make-up of the electronic states", "method": {"name": "r²SCAN+U (U = 2.4 eV on Ni), with Löwdin's projections of the states", "program": "our DFT code", "known_error": "In our tests on eleven compounds of Cr to Ni, VASP's U, which acts on other orbitals than our DFT code's, gave the d states 1 to 9 points more of the valence edge, in one made the lowest empty state another band's, and moved the d states' centre up by up to 0.4 eV and the anion's p down by up to 0.6 in the five where those were compared, while another choice of orbitals often changes a share by 10 to 60% of itself."}, "notes": ["Our DFT code projects the states on free atoms' orbitals, made orthogonal by Löwdin's method, and our own script averages over energy, so counts and shares are approximate.", "A shell's centre is the mean energy of the middle 80% of its filled states, over all its element's atoms, and its marks are the means around their 10% and 90% points. Its count includes its share of the bonds, so a formally empty shell has one too.", "What a shell has below the lowest energy that is counted, as in the 2s bands of N, O and F, is left out, so its count can be short.", "Energies are from the Fermi level, and states are counted down to −12 eV. A shell may have gaps between its marks, so its centre is a mean and needn't be a level. Weight in a distant band can pull a mark far out, and the centre too.", "The U lowers the filled states of the shell that it acts on and raises the empty ones, so these figures depend on its size.", "Densities of states are of both spins, and are converged to about 5%, except beside narrow peaks and in dips. Those at the Fermi level are averaged over about 0.1 eV, so beside a steep edge they take in its tail.", "The rest of the states lies in shells that aren't named, such as most elements' outer s, or in no orbital, as between the atoms. Most metals' empty p shells aren't projected on, so their neighbours' counts and shares take in part of that weight.", "The remaining notes are on the crystal's structure and ground state.", "r²SCAN+U can choose the wrong magnetic order, or give one to a crystal that really has none."], "caution": "The crystal's structure or ground state is in some doubt; see the notes after the results.", "structure": {"cell": {"a": 5.429, "b": 6.994, "c": 10.455}, "sites": [["Ag", "8i", 0, 0, 0.2268], ["Ni", "8e", 0.25, 0.25, 0], ["O", "4a", 0, 0, 0], ["O", "16m", 0, 0.2077, 0.3755]], "relaxed_in": "r²SCAN+U (U = 2.4 eV on Ni)", "starting_structure": "a calculated one from the Alexandria database"}, "values": {"filled_shells": {"Ag 4d": {"electrons_per_atom": 9.5, "centre_eV": -3.7, "lower_mark_eV": -5.7, "upper_mark_eV": -1.6}, "Ni 3d": {"electrons_per_atom": 8.1, "centre_eV": -3.69, "lower_mark_eV": -6.1, "upper_mark_eV": -1.7}, "O 2p": {"electrons_per_atom": 4.9, "centre_eV": -3.71, "lower_mark_eV": -6.4, "upper_mark_eV": -1.0}}, "states_at_the_fermi_level_per_eV_per_atom": 0.34, "mean_states_per_eV_per_atom_in_ranges_from_the_fermi_level": {"−1.5 to 0 eV": 0.52, "−0.3 to 0 eV": 0.44, "0 to 0.3 eV": 0.43, "0 to 1.5 eV": 0.3}, "shares_at_the_fermi_level_percent": {"O 2p": 64, "Ag 4d": 23, "Ni 3d": 10, "the rest": 3}, "states_at_the_fermi_level_per_eV_per_atom_of_its_element": {"Ag 4d": 0.34, "Ni 3d": 0.15, "O 2p": 0.39}}, "ground_state": {"method": "r²SCAN+U", "program": "our DFT code", "energy_above_hull_meV_per_atom": 229, "magnetic_order": "antiferromagnetic"}, "notes_on_the_results": {"notes": ["Within 1.5 eV of the Fermi level the density of states, per eV and atom and averaged over about 0.1 eV, is highest (0.91) at −1.15 eV. Within 1.5 eV of the Fermi level it is lowest (0.000) at the upper end of that range.", "The remaining notes are on the crystal's structure and ground state.", "Against the structure on which the magnetic orders were first compared, the lowest one's relaxation strains the crystal by up to 1.2%.", "The electrons with a U may settle in several states, and this is the lowest that a search found in this cell.", "The crystal comes out as a metal with its U, which suits insulators: a U favours moments, and an order of charges or orbitals that would open a gap can be missed."]}, "run_times": {"this_property": ["Our DFT code, r²SCAN+U single point with density of states (18 atoms, 320 k-points, 1,960-point k-mesh for the density of states, spin-polarised): 50 s on 16 vCPUs (AMD EPYC)."]}}